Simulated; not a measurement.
{"formula": "LaNiRhSbP", "space_group": "P4/nmm", "property": "Mössbauer parameters", "of": {"nucleus": "121Sb"}, "method": {"name": "r²SCAN", "program": "dft", "known_error": "In our tests its isomer shifts missed 16 measured ones by 0.5 mm/s on average, and its quadrupole couplings missed 83 measured ones of various elements, three of them Sb's, by 10% in the median."}, "notes": ["The parameters are for atoms at rest. Velocities are for the γ ray of 37.13 keV. The coupling is eQVzz, for the ground level's tabulated quadrupole moment Q of −543 mb (Stone, IAEA, INDC(NDS)-0833, 2021).", "The isomer shift is against InSb, from the density at the nucleus by a straight line that is fitted to the measured shifts of 16 sites. In our tests that line put InSb itself at +0.47 mm/s, and not at zero. How well it ranks similar crystals hasn't been tested.", "Spin–orbit coupling is left out, which can move the gradients at and beside Sb. In our tests it moved some heavy elements' by next to nothing, and Bi's in Bi₂Se₃ by over half."], "structure": {"origin_choice": 2, "cell": {"a": 4.364, "c": 9.882}, "sites": [["La", "2c", 0.25, 0.25, 0.2675], ["Ni", "2a", 0.75, 0.25, 0], ["Rh", "2c", 0.25, 0.25, 0.5947], ["Sb", "2c", 0.25, 0.25, 0.8681], ["P", "2b", 0.75, 0.25, 0.5]], "relaxed_in": "r²SCAN", "starting_structure": "a calculated one from the Open Quantum Materials Database"}, "values": {"sites": {"Sb": {"isomer_shift_mm_per_s": 1.99, "quadrupole_coupling_mm_per_s": -2.38, "Vzz_1e21_V_per_m2": 5.42, "asymmetry": 0, "Vzz_axis": "along c (towards a neighbouring Rh)"}}}, "ground_state": {"method": "r²SCAN", "program": "dft", "energy_above_hull_meV_per_atom": 23, "magnetic_order": "none"}, "notes_on_the_results": {"notes": ["By Löwdin's projections, Sb's valence shell holds 1.54 s and 3.71 p electrons, of which the p orbital along the axis of Vzz holds 1.20 electrons, and the two across it 1.26 each on average. These counts move charge from anions to cations, so they compare only between sites with like neighbours, and to about 0.03 electron. In our tests an imbalance of under 0.2 electron followed the gradient poorly. In a few test crystals an s electron was worth about −19 mm/s of shift, and a p electron +1."]}, "run_times": {"this_property": ["r²SCAN single point with electric field gradients (10 atoms, 2,028 k-points): 23 s on 16 vCPUs (AMD EPYC).", "r²SCAN single point with electric field gradients (10 atoms, 968 k-points): 26 s on 4 vCPUs (AMD EPYC).", "r²SCAN single point (10 atoms, 486 k-points): 33 s on 4 vCPUs (AMD EPYC).", "Together these used 10 vCPU-minutes."]}}